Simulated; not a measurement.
{"formula": "PbMoO4", "space_group": "I4_1/a", "property": "relaxed structure and ground state", "method": {"name": "PBE", "program": "VASP 6.6.1", "in_general": "The crystal is relaxed with density functional theory in VASP, a plane-wave PAW code, using PBE, a GGA functional, with spin. DFT starts from a learned potential's guess (PET-MAD or PET-OMat) where that lies near the starting structure, and from the starting structure too where the guess goes far. A few collinear magnetic orders are tried wherever a moment survives, and the relaxation keeps the starting symmetry unless such an order lowers it. All this is at 0 K, for perfectly ordered crystals, without zero-point energy, spin–orbit coupling, a Hubbard U or long-range dispersion forces. VASP gives the energies, forces and stresses, and our own optimiser moves the atoms and the cell, with the stress corrected for the finite cutoff.", "caveats": ["Spin–orbit coupling, which is left out, may narrow this gap. In our tests on 186 insulators with lead, pooled over methods from PBE and r²SCAN to hybrids and G₀W₀, it took 0.3 eV off the gap in the median, and up to 1.4."]}, "structure": {"origin_choice": 2, "cell": {"a": 5.511, "c": 12.315}, "sites": [["Pb", "4a", 0, 0.25, 0.125], ["Mo", "4b", 0, 0.25, 0.625], ["O", "16f", 0.1347, 0.0154, 0.705]], "relaxed_in": "PBE", "starting_structure": "a measured one from the Crystallography Open Database", "before_relaxation": {"space_group": "I4_1/a", "origin_choice": 2, "cell": {"a": 5.431, "c": 12.106}, "sites": [["Pb", "4a", 0, 0.25, 0.125], ["Mo", "4b", 0, 0.25, 0.625], ["O", "16f", 0.1366, 0.0148, 0.7061]]}}, "values": {"volume_Å3_per_atom": 15.58, "density_g_per_cm3": 6.52, "formation_energy_eV_per_atom": -1.839, "band_gap_eV": 2.83, "least_direct_gap_eV": 2.93, "magnetic_order": "none"}, "measured": ["Measured at an unlisted temperature: a = 5.431 Å and c = 12.106 Å (Leciejewicz, Zeitschrift für Kristallographie 121, 158, 1965; COD 9008105). The relaxed volume is 4.8% larger. In the measured cell, the relaxed fractional coordinates put every atom within 0.02 Å of its measured place."], "notes_on_the_results": {"notes": ["Relaxed PbMoO₄: space group I4_1/a, 12 atoms in the primitive cell, 15.58 Å³ per atom, 6.52 g/cm³", "Neighbours: Pb has 8 O (4 at 2.66 and 4 at 2.68 Å) [PbO₈ triangular dodecahedron]. Mo has 4 O at 1.79 Å [MoO₄ tetrahedron]. O has 1 Mo at 1.79 Å and 2 Pb at 2.66 and 2.68 Å. The shortest Pb–Mo distance is 3.90 Å.", "Formation energy: −1.839 eV per atom, from fcc Pb (space group Fm-3m), bcc Mo (space group Im-3m) and O₂ molecules.", "Magnetism: no moments survive from a start with parallel spins.", "Band gap (PBE): 2.83 eV, indirect, from a point near k = (0.33, 0.39, 0) to a point near k = (0.48, 0.03, 0). The least direct gap is 2.93 eV, at a point near k = (0.46, 0.03, 0). Spin–orbit coupling, which is left out, may narrow this gap. In our tests on 186 insulators with lead, pooled over methods from PBE and r²SCAN to hybrids and G₀W₀, it took 0.3 eV off the gap in the median, and up to 1.4. Here k is in the reciprocal axes of the conventional cell."]}, "run_times": {"this_calculation": ["VASP, PBE single point (12 atoms, 32 k-points, spin-polarised, light settings): 38 s on 16 vCPUs (AMD EPYC).", "The learned potential PET-OMat, finite-difference Hessian to precondition DFT's relaxation, 2 runs (12 atoms): 10 to 12 s each on 4 vCPUs (AMD EPYC).", "VASP, PBE relaxation, 2 runs (12 atoms): 52 s (128 k-points, 1 step) and 70 s (32 k-points, 4 steps) on 16 vCPUs (AMD EPYC).", "VASP, PBE single point with band energies (12 atoms, 4×4×4 k-mesh, bands at 101 k-points): 1.9 min on 16 vCPUs (AMD EPYC).", "Together these used 74 vCPU-minutes."]}}